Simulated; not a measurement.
{"formula": "Y6SiS4", "space_group": "Cmcm", "property": "electric field gradients and quadrupole couplings", "method": {"name": "r²SCAN", "program": "dft", "known_error": "In our tests on 74 crystals, none a known magnet or with a U, 83 quadrupole couplings lay typically 10% from the measured ones, but small ones can be far off, and in four salts with nearly degenerate d orbitals Fe's Mössbauer splittings were mostly 1.6 to 3 times too large."}, "notes": ["The gradients are for atoms at rest. Vzz is the tensor's principal value of largest size. A coupling is the size of eQVzz/h, for the isotope's tabulated quadrupole moment Q (Stone, IAEA, INDC(NDS)-0833, 2021). A site's number counts its element's sites in the structure's order.", "The gradients are those of the magnetic state, whose order, uneven filling of the orbitals or slight distortion can give a site a gradient or an asymmetry that the structure's symmetry forbids. Where it makes a site's atoms differ, the largest is given. An NQR line leaves out the hyperfine field of that order, which would split it."], "caution": "Some of these results are doubtful; see the notes after them.", "structure": {"cell": {"a": 3.95, "b": 12.775, "c": 19.765}, "sites": [["Y", "4a", 0, 0, 0], ["Y", "4c", 0, 0.1698, 0.25], ["Y", "8f", 0, 0.2712, 0.5902], ["Y", "8f", 0, 0.4488, 0.1654], ["Si", "4c", 0, 0.8323, 0.25], ["S", "8f", 0, 0.0886, 0.1241], ["S", "8f", 0, 0.3606, 0.0387]], "relaxed_in": "r²SCAN", "starting_structure": "a calculated one from the Alexandria database"}, "values": {"sites": {"Y1": {"Vzz_1e21_V_per_m2": -3.17, "asymmetry": 0.06}, "Y2": {"Vzz_1e21_V_per_m2": -3.23, "asymmetry": 0.36}, "Y3": {"Vzz_1e21_V_per_m2": 1.14, "asymmetry": 0.04}, "Y4": {"Vzz_1e21_V_per_m2": -2.02, "asymmetry": 0.93}, "Si": {"Vzz_1e21_V_per_m2": -3.19, "asymmetry": 0.89}, "S1": {"Vzz_1e21_V_per_m2": -1.45, "asymmetry": 0.13, "Vzz_axis": "along c", "isotope": "33S", "quadrupole_coupling_size_MHz": 2.43, "highest_NQR_line_MHz": 1.22}, "S2": {"Vzz_1e21_V_per_m2": -0.47, "asymmetry": 0.72, "Vzz_axis": "at 49° to its shortest bond (to Y)", "isotope": "33S", "quadrupole_coupling_size_MHz": 0.784, "highest_NQR_line_MHz": 0.424}}}, "ground_state": {"method": "r²SCAN", "program": "dft", "energy_above_hull_meV_per_atom": 27, "magnetic_order": "ferromagnetic", "kind_of_order_is_decided_in_this_method": false}, "notes_on_the_results": {"notes": ["By Löwdin's projections, S1's p orbital along the axis of Vzz holds 1.58 electrons, and the two across it 1.56 each on average; S2's p orbital along the axis of Vzz holds 1.58 electrons, and the two across it 1.57 each on average. These counts move charge from anions to cations, so they compare only between sites with like neighbours, and to about 0.03 electron. In our tests an imbalance of under 0.2 electron followed the gradient poorly.", "At Y1, Y2, Y3, Y4 and Si, a coarser mesh of k-points may change the gradient by up to a quarter, or by 0.04 × 10²¹ V/m² where it is small.", "Where the asymmetry is near 1, Vzz's sign and axis say little.", "The remaining notes are on the crystal's structure and ground state.", "DFT often gives a metal weak moments that the real one lacks, so this one's may not be real."]}, "run_times": {"this_property": ["r²SCAN single point with electric field gradients, 2 runs (22 atoms, spin-polarised): 70 s (216 k-points) and 2.8 min (480 k-points) on 16 vCPUs (AMD EPYC).", "r²SCAN single point (22 atoms, 216 k-points, spin-polarised): 88 s on 16 vCPUs (AMD EPYC).", "Together these used 87 vCPU-minutes."]}}